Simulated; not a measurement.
{"formula": "BiMg2O2(PO4)", "space_group": "Pnma", "property": "point defect", "of": {"defect": "Al on Mg's site", "site": ["Mg", "4c", 0.4011, 0.25, 0.1906]}, "method": {"name": "HSE06 supercell at one k-point, with the atoms held where r²SCAN left them after a search in PBEsol, and corrected for its size", "program": "VASP 6.6.1, with our DFT code for the band gap and the permittivities, and pydefect 0.10.1 for the correction"}, "notes": ["Charges from +1 to −1 were calculated, in a supercell of 80 atoms whose images lie 9.4 Å apart. There, at one mean-value k-point, away from Γ, VASP relaxed twelve defect structures with PBEsol, and then, with r²SCAN, the best at each charge that the defect held. A relaxation stops, often at its first step in the second functional, once it is predicted to gain under 4 meV more in the first or 8 meV in the second, and that gain is counted. One that runs out of steps may have up to 50 meV left. The size correction (after Kumagai and Oba) uses a static permittivity of 7.6 to 16.2 by axis. Of two sites it is on the one that is lowest at a charge of +1, by 0.14 eV in PBEsol. Its other charges were started only there, and on another site its levels may differ.", "Only the nearest neighbours are listed, so longer bonds may be left out.", "In such a compound of Bi, HSE06's gap may be too wide as well as too narrow, and the levels' depths err with it.", "The remaining notes are on the crystal's structure and ground state.", "With spin–orbit coupling a gap in r²SCAN is usually too narrow, so it needn't be nearer the real one than the gap without."], "caution": "Some of these results are doubtful; see the notes after them.", "values": {"host_band_gap_eV": 5.08, "stable_charges": null, "transition_levels": [{"charges": "+1/0", "above_valence_band_eV": null, "below_conduction_band_eV": null}, {"charges": "0/-1", "above_valence_band_eV": null, "below_conduction_band_eV": null}]}, "structure": {"cell": {"a": 11.901, "b": 5.286, "c": 7.808}, "sites": [["Bi", "4c", 0.0971, 0.25, 0.0088], ["Mg", "4c", 0.4011, 0.25, 0.1906], ["Mg", "4c", 0.4058, 0.25, 0.7984], ["P", "4c", 0.1983, 0.25, 0.4823], ["O", "4c", 0.2551, 0.25, 0.3068], ["O", "4c", 0.284, 0.25, 0.6274], ["O", "8d", 0.0045, 0.5019, 0.8281], ["O", "8d", 0.1245, 0.0077, 0.4946]], "relaxed_in": "r²SCAN", "starting_structure": "a calculated one from the Materials Project"}, "ground_state": {"method": "r²SCAN", "program": "our DFT code", "energy_above_hull_meV_per_atom": 0, "magnetic_order": "none"}, "notes_on_the_results": {"notes": ["VASP then ran HSE06 on three of the defect's structures and on the perfect cell, with the atoms held. Those are the states that were stable in r²SCAN or might become so, and the hybrid hasn't tested any other charge. The valence-band top is the perfect cell's highest level, moved by r²SCAN's step from its k-point to the true top, and the gap of 5.1 eV is HSE06's by our DFT code. These values leave out spin–orbit coupling, which narrows the ground state's gap by 0.45 eV.", "As the Fermi level rises through the gap, the defect's charge seems to go from +1 to 0, then −1. (+1/0) isn't settled: at a charge of 0, the study in r²SCAN, with self-interaction taken out, traps its electron, and the hybrid binds it less than that study does, and by under 0.6 eV if at all, on a structure from that study. Whatever that state's energy, the charges +1 and −1 cross 4.71 eV above the valence-band top and 0.37 eV below the conduction-band bottom, so the donor level is at least that deep. (0/−1) isn't settled: at a charge of 0, the study in r²SCAN, with self-interaction taken out, traps its electron, and the hybrid binds it less than that study does, and by under 0.6 eV if at all, on a structure from that study. The charge of −1 may not be stable at all, since the state at a charge of 0 may lie lower.", "Counting from the valence-band top, the study from r²SCAN's energies, in the same gap, has (+1/0) at 3.90 eV. That study's energy at a charge of 0 isn't plain r²SCAN's, whose self-interaction tends to spread a carrier. The trapped electron's energy is taken from its orbital, as calculated in the same structure without that carrier.", "At a charge of +1, it has 5 O at 1.79 to 1.94 Å, where Mg had 5 O at 1.96 to 2.07 Å. At a charge of −1, it has 5 O at 1.79 to 2.03 Å, where Mg had 5 O at 1.96 to 2.07 Å.", "With self-interaction taken out, the study in r²SCAN traps an electron 1.18 eV from the conduction-band bottom, at a charge of 0. Methods can differ by half an eV or more on such a carrier, even on one structure.", "These further numbers aren't settled. A state at a charge of 0 isn't counted, since a carrier is bound less than in r²SCAN with its self-interaction taken out. If it is counted, then by HSE06's own states, at +1, 0 and −1, (+1/0) lies 0.49 eV below the conduction-band bottom, and (0/−1) lies 0.26 eV below the conduction-band bottom.", "No starting structure put a second electron into the first one's distortion, so a state with two may lie lower than any here, which would deepen its level or add one.", "The remaining notes are on the crystal's structure and ground state.", "The ground state's band edges weren't searched for again with spin–orbit coupling, so its gap with that may be too wide.", "Without spin–orbit coupling, a wide gap in r²SCAN of an oxide of Bi is typically within about 10% of the measured edge of absorption."], "on_the_method": {"known_error": "Twenty donors' levels were 0.13 eV from measured ones on average, but the eight deeper than 0.1 eV were 0.3 off and the worst 1.2."}}, "run_times": {"this_property": ["Our DFT code, r²SCAN single point (40 atoms, 24 k-points): 18 s on 4 vCPUs (AMD EPYC).", "Our DFT code, HSE06 single point with band energies (40 atoms, 18 k-points, bands at 3 k-points): 3.0 min on 16 vCPUs (AMD EPYC).", "Our DFT code, r²SCAN single point with band energies (40 atoms, 54 k-points, bands at 4 k-points): 22 s on 16 vCPUs (Intel Xeon).", "Our DFT code, r²SCAN DFPT Γ-point phonons, permittivity and Born charges with their ground state (40 atoms, 24 k-points, further k-points of its own for the field's response): 3.3 min on 16 vCPUs (AMD EPYC).", "pydefect, finite-size charge corrections, 20 runs: 2 to 5 s each on 4 vCPUs, summing to 51 s.", "Its runs, timed or not, include those on the perfect crystal, and the semilocal search for the defect's structures."]}}